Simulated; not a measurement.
{"formula": "CoSb3(PO4)6", "space_group": "P1", "property": "orbital make-up of the electronic states", "method": {"name": "r²SCAN+U (U = 2.3 eV on Co), with Löwdin's projections of the states", "program": "our DFT code", "known_error": "In our tests on eleven compounds of Cr to Ni, VASP's U, which acts on other orbitals than our DFT code's, gave the d states 1 to 9 points more of the valence edge, in one made the lowest empty state another band's, and moved the d states' centre up by up to 0.4 eV and the anion's p down by up to 0.6 in the five where those were compared, while another choice of orbitals often changes a share by 10 to 60% of itself."}, "notes": ["Our DFT code projects the states on free atoms' orbitals, made orthogonal by Löwdin's method, and our own script averages over energy, so counts and shares are approximate.", "A shell's centre is the mean energy of the middle 80% of its filled states, over all its element's atoms, and its marks are the means around their 10% and 90% points. Its count includes its share of the bonds, so a formally empty shell has one too.", "What a shell has below the lowest energy that is counted, as in the 2s bands of N, O and F, is left out, so its count can be short.", "Energies are from the valence-band top, and states are counted down to −12 eV, or −17 for Sb 5s. A shell may have gaps between its marks, so its centre is a mean and needn't be a level. Weight in a distant band can pull a mark far out, and the centre too.", "The U lowers the filled states of the shell that it acts on and raises the empty ones, so these figures depend on its size.", "The shares of the highest filled and the lowest empty state are means over any states that are degenerate with them. Those within 0.3 eV can differ, since a flatter band nearby can outweigh that state.", "The rest of the states lies in shells that aren't named, such as most elements' outer s, or in no orbital, as between the atoms. Most metals' empty p shells aren't projected on, so their neighbours' counts and shares take in part of that weight.", "These states are calculated without spin–orbit coupling, which would split Sb 5p.", "The remaining notes are on the crystal's structure and ground state.", "In our tests on oxides, the gap in r²SCAN with a U missed measured ones by 0.5 eV on average, and was about as often too wide as too narrow.", "r²SCAN+U can choose the wrong magnetic order, or give one to a crystal that really has none.", "With a U, an order of the d orbitals can distort a crystal far more than it really does."], "caution": "The crystal's structure or ground state is in some doubt; see the notes after the results.", "structure": {"cell": {"a": 8.275, "b": 8.282, "c": 8.826, "alpha": 90.08, "beta": 117.94, "gamma": 119.79}, "sites": [["Co", "1a", 0, 0, 0], ["Sb", "1a", 0.0089, 0.5035, 0.5137], ["Sb", "1a", 0.5814, 0.7887, 0.3701], ["Sb", "1a", 0.5914, 0.2934, 0.8877], ["P", "1a", 0.0794, 0.1826, 0.6972], ["P", "1a", 0.0809, 0.3944, 0.1874], ["P", "1a", 0.5049, 0.1086, 0.189], ["P", "1a", 0.5135, 0.8939, 0.6988], ["P", "1a", 0.7943, 0.6829, 0.1884], ["P", "1a", 0.7995, 0.6147, 0.697], ["O", "1a", 0.0182, 0.1887, 0.1507], ["O", "1a", 0.026, 0.1665, 0.8386], ["O", "1a", 0.1082, 0.4589, 0.3665], ["O", "1a", 0.1472, 0.3847, 0.6675], ["O", "1a", 0.2704, 0.1608, 0.7388], ["O", "1a", 0.2833, 0.7571, 0.6709], ["O", "1a", 0.3029, 0.5392, 0.2063], ["O", "1a", 0.3239, 0.1353, 0.1442], ["O", "1a", 0.4451, 0.9054, 0.2095], ["O", "1a", 0.4884, 0.8513, 0.5157], ["O", "1a", 0.562, 0.1243, 0.0426], ["O", "1a", 0.5696, 0.1041, 0.7339], ["O", "1a", 0.609, 0.4794, 0.0427], ["O", "1a", 0.6272, 0.4633, 0.7358], ["O", "1a", 0.6563, 0.6269, 0.5116], ["O", "1a", 0.6685, 0.7624, 0.2059], ["O", "1a", 0.6753, 0.8643, 0.8461], ["O", "1a", 0.7173, 0.2589, 0.3707], ["O", "1a", 0.883, 0.0247, 0.513], ["O", "1a", 0.9106, 0.652, 0.3718], ["O", "1a", 0.9132, 0.5238, 0.673], ["O", "1a", 0.9144, 0.4275, 0.0359], ["O", "1a", 0.9589, 0.8172, 0.1454], ["O", "1a", 0.9718, 0.8091, 0.8392]], "relaxed_in": "r²SCAN+U (U = 2.3 eV on Co)", "starting_structure": "a calculated one from the Materials Project"}, "values": {"filled_shells": {"Co 3d": {"electrons_per_atom": 6.7, "centre_eV": -4.51, "lower_mark_eV": -7.1, "upper_mark_eV": -0.8}, "Sb 5s": {"electrons_per_atom": 0.6, "centre_eV": -10.45, "lower_mark_eV": -11.6, "upper_mark_eV": -5.3}, "Sb 5p": {"electrons_per_atom": 1.1, "centre_eV": -7.06, "lower_mark_eV": -9.2, "upper_mark_eV": -3.1}, "P 3p": {"electrons_per_atom": 1.1, "centre_eV": -5.39, "lower_mark_eV": -8.3, "upper_mark_eV": -2.3}, "O 2p": {"electrons_per_atom": 5.1, "centre_eV": -3.04, "lower_mark_eV": -7.5, "upper_mark_eV": -0.6}}, "shares_within_0.3_eV_of_the_valence_band_top_percent": {"O 2p": 89, "Co 3d": 8, "P 3p": 1, "the rest": 2}, "shares_within_0.3_eV_of_the_conduction_band_bottom_percent": {"Co 3d": 84, "O 2p": 14, "P 3p": 1, "the rest": 1}, "shares_of_the_highest_filled_state_percent": {"O 2p": 88, "Co 3d": 9, "P 3p": 1, "the rest": 2}, "shares_of_the_lowest_empty_state_percent": {"Co 3d": 81, "O 2p": 15, "P 3p": 1, "the rest": 2}, "other_spins_edge_below_the_valence_band_top_eV": 0.06, "other_spins_edge_above_the_conduction_band_bottom_eV": 1.67, "top_and_bottom_have_opposite_spins": true}, "ground_state": {"method": "r²SCAN+U", "program": "our DFT code", "energy_above_hull_meV_per_atom": 0, "magnetic_order": "ferromagnetic", "kind_of_order_is_decided_in_this_method": false}, "notes_on_the_results": {"notes": ["The remaining notes are on the crystal's structure and ground state.", "The crystal's structure is within 0.1 Å of space group R3.", "The crystal's relaxation began in space group R3 with 34 atoms in the primitive cell, and didn't keep that symmetry.", "The magnetic order is undecided, since the lowest states are too close to rank with confidence. The spins lie 8.3 Å or more apart and hardly couple, so they would be paramagnetic at all but the lowest temperatures.", "The electrons with a U may settle in several states, and this is the lowest that a search found in this cell."]}, "run_times": {"this_property": ["Our DFT code, r²SCAN+U single point with density of states (34 atoms, 4×4×4 k-mesh, 576-point k-mesh for the density of states, spin-polarised): 19 min on 16 vCPUs (Intel Xeon)."]}}